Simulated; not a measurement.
{"formula": "PdTi2Se6", "space_group": "C2/m", "property": "band gap", "method": {"name": "HSE06, without phonons or spin–orbit coupling", "program": "dft", "known_error": "In our tests HSE06 closed several narrow gaps, of up to 0.3 eV, and an optical one of 0.75 eV. A zero can also be false where the real crystal has a lower symmetry."}, "notes": ["The calculation keeps the crystal's symmetry, so it could miss a gap that needs orbitals or charges to order, or atoms to pair."], "structure": {"cell": {"a": 12.518, "b": 3.286, "c": 10.631, "beta": 115.39}, "sites": [["Pd", "2a", 0, 0, 0], ["Ti", "4i", 0.3281, 0, 0.7201], ["Se", "4i", 0.0022, 0, 0.2327], ["Se", "4i", 0.2158, 0, 0.1227], ["Se", "4i", 0.3222, 0, 0.4556]], "relaxed_in": "r²SCAN+rVV10", "starting_structure": "a calculated one from the Alexandria database"}, "values": {"band_gap_eV": 0.0}, "ground_state": {"method": "r²SCAN+rVV10", "program": "dft", "energy_above_hull_meV_per_atom": 123, "band_gap_eV": 0.0, "magnetic_order": "none"}, "run_times": {"this_property": ["HSE06 single point with band energies (9 atoms, 108 k-points, bands at 11 k-points): 25 s on 16 vCPUs (AMD EPYC).", "HSE06 single point (9 atoms, 108 k-points): 17 s on 16 vCPUs (AMD EPYC).", "Together these used 11 vCPU-minutes."]}}